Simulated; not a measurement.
{"formula": "AgSnSe2", "space_group": "P4/mmm", "property": "orbital make-up of the electronic states", "method": {"name": "r²SCAN, with Löwdin's projections of the states", "program": "our DFT code", "known_error": "In our tests on 61 crystals, our DFT code and VASP agreed within 0.05 eV on a centre and 1 point on a share nine times in ten, but another choice of orbitals often changes a share by 10 to 60% of itself, and typically moves a centre by 0.1 eV, or by 0.3 for an early metal's d and 0.7 for a metal's p."}, "notes": ["Our DFT code projects the states on free atoms' orbitals, made orthogonal by Löwdin's method, and our own script averages over energy, so counts and shares are approximate.", "A shell's centre is the mean energy of the middle 80% of its filled states, over all its element's atoms, and its marks are the means around their 10% and 90% points. Its count includes its share of the bonds, so a formally empty shell has one too.", "Energies are from the Fermi level, and states are counted down to −12 eV, or −17 for Sn 5s, Sn 5p and Se 4p. A shell may have gaps between its marks, so its centre is a mean and needn't be a level. Weight in a distant band can pull a mark far out, and the centre too.", "Densities of states are of both spins, and are converged to about 5%, except beside narrow peaks and in dips. Those at the Fermi level are averaged over about 0.1 eV, so beside a steep edge they take in its tail.", "The rest of the states lies in shells that aren't named, such as most elements' outer s, or in no orbital, as between the atoms. Most metals' empty p shells aren't projected on, so their neighbours' counts and shares take in part of that weight.", "These states are calculated without spin–orbit coupling, which would split Se 4p and Sn 5p."], "values": {"filled_shells": {"Ag 4d": {"electrons_per_atom": 9.8, "centre_eV": -3.72, "lower_mark_eV": -4.7, "upper_mark_eV": -2.4}, "Sn 5s": {"electrons_per_atom": 1.7, "centre_eV": -6.39, "lower_mark_eV": -10.6, "upper_mark_eV": -1.0}, "Sn 5p": {"electrons_per_atom": 1.9, "centre_eV": null, "lower_mark_eV": null, "upper_mark_eV": -1.2}, "Se 4p": {"electrons_per_atom": 4.6, "centre_eV": -3.06, "lower_mark_eV": -5.9, "upper_mark_eV": -0.7}}, "states_at_the_fermi_level_per_eV_per_atom": 0.49, "mean_states_per_eV_per_atom_in_ranges_from_the_fermi_level": {"−1.5 to 0 eV": 0.54, "−0.3 to 0 eV": 0.53, "0 to 0.3 eV": 0.44, "0 to 1.5 eV": 0.18}, "shares_at_the_fermi_level_percent": {"Se 4p": 61, "Ag 4d": 15, "Sn 5p": 10, "Sn 5s": 10, "the rest": 4}, "states_at_the_fermi_level_per_eV_per_atom_of_its_element": {"Ag 4d": 0.3, "Sn 5s": 0.19, "Sn 5p": 0.2, "Se 4p": 0.6}}, "structure": {"cell": {"a": 4.071, "c": 5.632}, "sites": [["Ag", "1a", 0, 0, 0], ["Sn", "1d", 0.5, 0.5, 0.5], ["Se", "1b", 0, 0, 0.5], ["Se", "1c", 0.5, 0.5, 0]], "relaxed_in": "r²SCAN", "starting_structure": "a calculated one from the Open Quantum Materials Database"}, "ground_state": {"method": "r²SCAN", "program": "our DFT code", "energy_above_hull_meV_per_atom": 68, "magnetic_order": "none"}, "notes_on_the_results": {"notes": ["Part of Sn 5p lies far down, among the s bands, which pull its lower mark down to −13.5 eV, and can pull its centre too, which comes out at −5.15 eV, so neither is given as a value.", "Within 1.5 eV of the Fermi level the density of states, per eV and atom and averaged over about 0.1 eV, is highest (0.57) at the lower end of that range. Within 1.5 eV of the Fermi level it is lowest (0.012) at +1.15 eV.", "The remaining notes are on the crystal's structure and ground state.", "The crystal lies 68 meV per atom above another structure of this formula, one from the Materials Project in space group R-3m."]}, "run_times": {"this_property": ["Our DFT code, r²SCAN single point with density of states (4 atoms, 567 k-points, 3,072-point k-mesh for the density of states): 46 s on 4 vCPUs (Intel Xeon)."]}}